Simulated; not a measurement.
{"formula": "Co2GeTa4Se12", "space_group": "C2/m", "property": "electric field gradients and quadrupole couplings", "method": {"name": "r²SCAN+rVV10", "program": "dft", "known_error": "In our tests on 74 crystals, 83 quadrupole couplings of various elements lay typically 10% from the measured ones, and within 25% four times in five, though small ones can be far off."}, "notes": ["The gradients are for atoms at rest. Vzz is the tensor's principal value of largest size. A coupling is the size of eQVzz/h, for the isotope's tabulated quadrupole moment Q (Stone, IAEA, INDC(NDS)-0833, 2021). A site's number counts its element's sites in the structure's order.", "Spin–orbit coupling is left out, which can move the gradients at and beside Ta. In our tests it moved some heavy elements' by next to nothing, and Bi's in Bi₂Se₃ by over half."], "caution": "Some of these results are doubtful; see the notes after them.", "values": {"sites": {"Co": {"Vzz_1e21_V_per_m2": -4.69, "asymmetry": 0.59, "Vzz_axis": "at 24° to its shortest bond (to Se)", "isotope": "59Co", "quadrupole_coupling_size_MHz": 47.6, "highest_NQR_line_MHz": 9.82}, "Ge": {"Vzz_1e21_V_per_m2": -2.6, "asymmetry": 0.65, "isotope": "73Ge", "quadrupole_coupling_size_MHz": 12.3, "highest_NQR_line_MHz": 1.98}, "Ta1": {"Vzz_1e21_V_per_m2": -12.5, "asymmetry": 0.68, "isotope": "181Ta", "quadrupole_coupling_size_MHz": 954, "highest_NQR_line_MHz": 195}, "Ta2": {"Vzz_1e21_V_per_m2": -19.9, "asymmetry": 0.86, "isotope": "181Ta", "quadrupole_coupling_size_MHz": 1529, "highest_NQR_line_MHz": 301}, "Se1": {"Vzz_1e21_V_per_m2": 14.0, "asymmetry": 0.39}, "Se2": {"Vzz_1e21_V_per_m2": -6.37, "asymmetry": 0.68}, "Se3": {"Vzz_1e21_V_per_m2": -20.4, "asymmetry": 0.26}, "Se4": {"Vzz_1e21_V_per_m2": 13.6, "asymmetry": 0.91}, "Se5": {"Vzz_1e21_V_per_m2": 15.0, "asymmetry": 0.47}, "Se6": {"Vzz_1e21_V_per_m2": 9.14, "asymmetry": 0.9}}}, "structure": {"cell": {"a": 13.139, "b": 3.39, "c": 19.58, "beta": 107.55}, "sites": [["Co", "4i", 0.2335, 0, 0.2875], ["Ge", "2a", 0, 0, 0], ["Ta", "4i", 0.255, 0, 0.5924], ["Ta", "4i", 0.3676, 0, 0.8404], ["Se", "4i", 0.0244, 0, 0.8722], ["Se", "4i", 0.1313, 0, 0.4539], ["Se", "4i", 0.1802, 0, 0.7585], ["Se", "4i", 0.2008, 0, 0.0827], ["Se", "4i", 0.3799, 0, 0.3931], ["Se", "4i", 0.3963, 0, 0.7123]], "relaxed_in": "r²SCAN+rVV10", "starting_structure": "a calculated one from the Open Quantum Materials Database"}, "ground_state": {"method": "r²SCAN+rVV10", "program": "dft", "energy_above_hull_meV_per_atom": 44, "magnetic_order": "none"}, "notes_on_the_results": {"notes": ["By Löwdin's projections, Co's d orbitals hold 7.90 electrons, and dxy + dx²−y² − (dxz + dyz)/2 − dz² is −0.19, with z along the axis of Vzz. These counts move charge from anions to cations, so they compare only between sites with like neighbours, and to about 0.03 electron. A positive imbalance makes Vzz more positive, but uneven p orbitals, which aren't counted, often outweigh it.", "At Ge, Ta1, Ta2, Se1, Se2, Se3, Se4, Se5 and Se6, a coarser mesh of k-points may change the gradient by up to a quarter, or by 0.04 × 10²¹ V/m² where it is small.", "Where the asymmetry is near 1, Vzz's sign and axis say little.", "The remaining notes are on the crystal's structure and ground state.", "The ground state's bands, in r²SCAN+rVV10, touch or overlap only slightly, and that functional can close a real gap."]}, "run_times": {"this_property": ["r²SCAN+rVV10 single point with electric field gradients, 2 runs (19 atoms): 41 s (216 k-points) and 73 s (480 k-points) on 16 vCPUs (Intel Xeon).", "r²SCAN+rVV10 single point (19 atoms, 216 k-points): 99 s on 16 vCPUs (Intel Xeon).", "Together these used 57 vCPU-minutes."]}}